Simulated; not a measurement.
{"formula": "KPrF4", "space_group": "Pnma", "property": "surface energy and band edges", "of": {"face": "(0 0 1)", "termination": "K, with F at 0.12 Å beneath it as cut"}, "method": {"name": "r²SCAN on a slab, with HSE06 for the band edges that are marked so", "program": "our DFT code", "known_error": "In our tests on ten faces, ionisation energies were on average 0.4 eV off in HSE06 and 0.8 in r²SCAN, and up to 1.1 and 1.7 too low (MgO), and seven faces' affinities 0.3 and 0.4 eV off on average, and up to 0.9 and 1.2; the surface energy is untested."}, "notes": ["The band edges are the crystal's own, and leave out the face's states in the gap.", "The cut breaks 25.4 K–F (2.63 to 2.74 Å) bonds per nm², for the two new faces together.", "The band edges leave out the 4f levels of Pr, which may really lie in the gap and set the ionisation energy or the affinity.", "The slab is bare and stoichiometric. A learned potential (PET-OMat) chose its cut and starting positions, from which r²SCAN relaxed it, with its middle held. A reconstruction may have been missed.", "The remaining notes are on the crystal's structure and ground state.", "Pr is calculated as trivalent, with its 4f electrons held in the core, so their moment and levels are left out. Its PAW file is pslibrary's, regenerated with an added f projector that was set by agreement with VASP.", "Pr's filled 4f level can really lie above the anions' bands, and narrow the gap greatly.", "The gap in r²SCAN is usually too narrow, unless a real 4f level lies inside it."], "caution": "Some of these results are doubtful; see the notes after them.", "values": {"surface_energy_J_per_m2": 0.43, "ionisation_energy_eV": 7.14, "electron_affinity_eV": -0.96, "ionisation_energy_hse06_eV": 8.22, "electron_affinity_hse06_eV": -1.2, "filled_surface_states_above_valence_top_eV": 0.22, "tensile_surface_stress_averaged_over_directions_N_per_m": 0.1, "outer_atoms_move_out_from_slab_middle_A": {"K": -0.15}}, "structure": {"cell": {"a": 6.257, "b": 3.78, "c": 15.594}, "sites": [["K", "4c", 0.2213, 0.25, 0.203], ["Pr", "4c", 0.2517, 0.25, 0.9386], ["F", "4c", 0.0053, 0.25, 0.0593], ["F", "4c", 0.0886, 0.25, 0.8045], ["F", "4c", 0.1014, 0.25, 0.3646], ["F", "4c", 0.1373, 0.25, 0.5365]], "relaxed_in": "r²SCAN", "starting_structure": "a measured one from the Crystallography Open Database", "slab": {"atoms": 48, "thickness_A": 31.2, "surface_cell": {"a": 3.78, "b": 6.26, "gamma": 90.0}}}, "ground_state": {"method": "r²SCAN", "program": "our DFT code", "energy_above_hull_meV_per_atom": 0, "magnetic_order_without_4f_moments": "none"}, "notes_on_the_results": {"notes": ["The slab's lowest empty level lies 1.2 eV below the crystal's conduction band. It isn't counted as a state of the face, since it is bound by under 0.7 eV, if at all, and so probably spreads into the vacuum.", "The gap is wider than any in our tests, so the band edges may be off by more than in those.", "The remaining notes are on the crystal's structure and ground state.", "Learned potentials relaxed some other structures of this formula and put them higher, and DFT didn't calculate them, so one may still be lower."]}, "run_times": {"this_property": ["The learned potential PET-OMat, first guess at the structure, which DFT may not use (24 atoms): 7 s on 4 vCPUs (AMD EPYC).", "The learned potential PET-OMat, screening and relaxations of candidate slabs, 4 runs: from 90 s (at most 128 atoms, 1 face) to 8.4 min (at most 128 atoms, 15 faces) on 16 vCPUs (AMD EPYC), summing to 16 min.", "Our DFT code, r²SCAN relaxation in a fixed cell, 8 runs (cell with vacuum): from 9 s (24 atoms, 15 k-points, 5 steps) to 1.8 min (144 atoms, 5 k-points, 5 steps) on 16 vCPUs (Intel Xeon), summing to 6.1 min.", "Our DFT code, r²SCAN single point, 7 runs: from 29 s (24 atoms, 48 k-points) to 79 s (48 atoms, 4 k-points, cell with vacuum) on 4 vCPUs (Intel Xeon), summing to 5.5 min.", "Our DFT code, r²SCAN single point, 9 runs: from 12 s (48 atoms, 24 k-points) to 91 s (144 atoms, 6 k-points, cell with vacuum) on 16 vCPUs (Intel Xeon), summing to 6.5 min.", "Our DFT code, r²SCAN single point with band energies, 4 runs (cell with vacuum): from 61 s (48 atoms, 24 k-points, bands at 26 k-points) to 4.6 min (144 atoms, 6 k-points, bands at 15 k-points) on 16 vCPUs (Intel Xeon), summing to 9.4 min.", "Our DFT code, r²SCAN single point with band energies, 2 runs (24 atoms, bands at 1 k-point): 17 s (18 k-points) and 21 s (24 k-points) on 4 vCPUs (Intel Xeon).", "Our DFT code, HSE06 single point with band energies (24 atoms, 18 k-points, bands at 2 k-points): 2.0 min on 16 vCPUs (Intel Xeon).", "Our DFT code, HSE06 single point, 3 runs (cell with vacuum): from 2.2 min (24 atoms, 8 k-points) to 21 min (48 atoms, 4 k-points) on 16 vCPUs (Intel Xeon), summing to 32 min.", "Our DFT code, HSE06 single point (96 atoms, 4 k-points, cell with vacuum): 2.4 h on 32 vCPUs (Intel Xeon).", "Together these used 96 vCPU-hours.", "These runs were for 4 cuts of its faces together."]}}